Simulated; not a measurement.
{"material": "amorphous Mo₆₅Ni₃₅", "nominal_atomic_percent": {"Mo": 65.0, "Ni": 35.0}, "how_its_cells_were_made": "The learned potential PET-MAD-S 1.6 cooled 6 melts of about 100 atoms (starting temperature 1800 to 2100 K) at 14 to 47 K/ps, with its pressure corrected to DFT's, to 45% of their starting temperature, and then to 300 K in a few ps. VASP, in r²SCAN at one k-point, without spin, then relaxed each glass's atoms and volume at 0 K. So fast a quench leaves more disorder than a real glass has, and the composition may really crystallise or unmix.", "cell": "Number 5 of 6. One cell's values scatter about the glass's.", "atoms_in_the_cell": {"Mo": 65, "Ni": 35}, "structure": {"method": "A learned potential's quench, relaxed in r²SCAN by VASP.", "cubic_cell_side_angstrom": 11.2, "positions_angstrom": {"Mo": [[2.56, 0.14, 4.94], [0.25, 5.18, 9.38], [8.54, 1.59, 9.81], [2.3, 6.7, 7.46], [8.48, 4.46, 2.58], [5.03, 10.7, 6.03], [2.32, 7.02, 4.19], [6.4, 5.53, 4.14], [9.06, 2.25, 7.04], [2.32, 2.33, 8.94], [5.64, 5.08, 9.73], [10.84, 8.59, 1.06], [2.64, 9.02, 8.83], [4.78, 1.61, 7.57], [1.56, 7.16, 10.45], [9.77, 11.04, 8.19], [5.98, 0.86, 10.0], [2.01, 2.75, 4.1], [9.79, 10.57, 11.01], [0.04, 3.06, 2.29], [9.43, 8.71, 5.9], [4.17, 4.4, 3.99], [1.58, 3.85, 0.11], [1.54, 10.17, 0.4], [6.98, 1.41, 5.5], [5.0, 8.56, 4.49], [4.41, 6.24, 5.85], [3.57, 8.61, 0.44], [7.23, 9.42, 7.2], [2.78, 8.94, 5.98], [4.4, 2.94, 10.53], [10.89, 5.0, 3.98], [0.34, 7.15, 5.71], [4.07, 4.21, 7.56], [6.71, 3.14, 8.18], [8.42, 4.38, 5.71], [3.5, 11.2, 10.0], [7.15, 3.3, 11.08], [6.58, 2.87, 3.42], [8.72, 6.67, 7.33], [10.29, 0.11, 2.31], [6.07, 9.24, 2.05], [11.1, 1.56, 0.07], [0.62, 1.07, 6.71], [3.05, 9.53, 2.94], [9.77, 3.95, 0.07], [5.23, 0.12, 3.51], [4.3, 0.06, 1.17], [7.67, 5.77, 0.21], [10.89, 2.61, 8.88], [7.31, 11.13, 0.88], [8.0, 8.49, 0.19], [8.96, 9.18, 2.85], [9.77, 6.92, 10.29], [9.47, 11.13, 5.31], [0.52, 9.81, 4.06], [8.83, 6.64, 4.28], [3.54, 2.79, 2.0], [8.63, 4.62, 8.84], [9.27, 2.36, 4.07], [4.48, 6.92, 2.59], [0.21, 5.74, 1.15], [4.32, 7.19, 9.29], [0.55, 9.68, 7.08], [3.43, 5.6, 0.59]], "Ni": [[10.6, 5.13, 6.95], [0.13, 9.12, 9.64], [5.64, 9.46, 10.64], [7.85, 0.41, 3.25], [7.08, 7.05, 2.35], [2.84, 5.04, 9.43], [5.88, 1.93, 1.4], [2.29, 1.48, 0.28], [5.07, 8.2, 7.21], [6.39, 5.71, 7.39], [11.05, 7.54, 3.29], [1.48, 4.14, 7.52], [5.1, 10.25, 8.42], [11.16, 3.22, 5.72], [0.24, 1.17, 4.2], [9.17, 8.7, 8.67], [11.09, 7.34, 8.11], [8.73, 2.0, 1.5], [7.23, 9.8, 4.66], [5.86, 3.73, 5.86], [2.04, 4.95, 2.7], [5.61, 4.63, 1.59], [0.96, 0.2, 9.3], [1.82, 0.61, 2.46], [7.66, 10.24, 9.57], [2.8, 0.02, 7.5], [9.33, 6.76, 1.77], [5.65, 7.13, 0.29], [7.21, 0.54, 7.77], [1.87, 7.48, 1.83], [6.92, 7.47, 5.76], [2.71, 2.42, 6.4], [1.95, 4.87, 5.38], [4.44, 2.02, 4.85], [6.97, 7.54, 9.21]]}}, "density": {"method": "The volume that VASP's r²SCAN gave after the learned potential's quench.", "known_error": "Against 31 measured amorphous metals it was 3% high on average, and its root-mean-square error in a change was 9%.", "g_per_cm3": 9.8}, "resistivity": {"method": "Calculated by the Kubo–Greenwood formula, in r²SCAN without spin, by our plane-wave PAW DFT code, at 500 eV on a shifted 3×3×3 mesh. The formula's delta function is broadened to a half-width of 0.1 eV at 1/e of its height. The conductivity is averaged over the axes. The structure is VASP's relaxed one, with no thermal motion, so the temperature enters only by the Fermi function. Spin–orbit coupling, localisation beyond the cell, and a real sample's impurities, voids and surfaces are left out.", "known_error": "It narrowly missed our bar on 93 measured amorphous metals with under 40% of Mn, Fe and Co. It was about 10% low on average, and the root-mean-square error of the logarithm was 26% (32% among films), against 53% for one constant. By a split made afterwards, the 71 that are based on transition metals give 21% against 28%, with 83% of clearly different pairs in the right order, where our bar is 85%. All ten that measure over 300 µΩ cm came out at 0.4 to 0.7 of that. Only one of the 93 held nitrogen, and none was a boride or phosphide of an early transition metal.", "at_300_k_microohm_cm": 120.0, "at_other_broadenings_microohm_cm": {"0.05 eV": 120.0, "0.2 eV": 117.0, "0.4 eV": 111.0}, "notes_on_the_results": {"cautions": ["Among the checked alloys that were calculated at 100 to 200 µΩ cm, one constant did as well as this method (22%), so a small difference from another such alloy may not be real."]}}, "density_of_states": {"method": "Our sums over the same levels, in r²SCAN without spin, by our plane-wave PAW DFT code, each broadened by exp(−x²/s²) with s = 0.15 eV, and counting both spins.", "known_error": "It wasn't checked against measurements. A measured Sommerfeld coefficient is larger than the bare one, by the electrons' coupling to vibrations and spins.", "at_the_fermi_level_per_ev_and_atom": 0.88}, "run_times": ["r²SCAN ground state and Kubo–Greenwood sums in our DFT code (100 atoms): 310 s on 16 vCPUs (AMD EPYC)."]}